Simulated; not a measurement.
{"formula": "Rb3Nd2HoTe6", "space_group": "C2/m", "property": "refractive index and optical absorption", "method": {"name": "r²SCAN+rVV10 by independent particles, moved to HSE06's gap, without excitons, local fields, phonons or spin–orbit coupling", "program": "our DFT code", "known_error": "We have no test with 4f electrons held in the core, and in our tests on 54 other crystals with direct gaps over 1.2 eV, it missed the refractive index measured below the gap by 3% on average."}, "notes": ["If p, d or f levels of Te form a band edge, spin–orbit coupling mixes them, which can brighten a weak or forbidden transition, though not one that parity forbids. The 4f electrons of Nd and Ho are held in the core, so every transition from or to them is missing, and the real crystal can absorb light below these onsets.", "Spin–orbit coupling, which is left out, may lower the onsets.", "The onsets share the error of HSE06's gap. In our tests on six semiconductors with 4f electrons in the core, HSE06's gap was narrower than the measured one, mostly an edge of absorption, by 0.35 eV on average and by up to 0.6.", "Coordinates of k are in the reciprocal axes of the conventional cell.", "The remaining notes are on the crystal's structure and ground state.", "Nd and Ho are calculated as trivalent, with their 4f electrons held in the core, so those moments and levels are left out. Their PAW files are pslibrary's, regenerated with an added f projector that was set by agreement with VASP.", "The ground state leaves out spin–orbit coupling, which may narrow its gap.", "The gap in r²SCAN+rVV10 is typically 20 to 30% too narrow, by our tests."], "values": {"refractive_index_at_long_wavelengths": 2.48, "electronic_permittivity": 6.14, "refractive_index_at_589_nm": 2.79, "refractive_index_at_589_nm_by_polarisation": {"perpendicular to the ab plane": 2.58, "along b": 2.89, "along a": 2.89}, "birefringence_at_long_wavelengths": 0.166, "birefringence_at_589_nm": 0.309, "abbe_number": null, "onset_of_direct_absorption_at_1_per_μm_eV": 2.72, "onset_above_band_gap_eV": 0.8, "onset_of_direct_absorption_at_10_per_μm_eV": 2.83, "direct_absorption_at_589_nm_per_μm": 0, "efficiency_of_an_ideal_solar_cell_0.5_μm_thick_by_direct_absorption_percent": 5.7}, "structure": {"cell": {"a": 7.898, "b": 13.68, "c": 8.845, "beta": 107.33}, "sites": [["Rb", "2a", 0, 0, 0], ["Rb", "4g", 0, 0.3304, 0], ["Nd", "4h", 0, 0.1663, 0.5], ["Ho", "2d", 0, 0.5, 0.5], ["Te", "4i", 0.2444, 0, 0.7064], ["Te", "8j", 0.2306, 0.3376, 0.7051]], "relaxed_in": "r²SCAN+rVV10", "starting_structure": "a calculated one from the Alexandria database"}, "ground_state": {"method": "r²SCAN+rVV10", "program": "our DFT code", "energy_above_hull_meV_per_atom": 3, "magnetic_order_without_4f_moments": "none"}, "notes_on_the_results": {"notes": ["Every transition is moved up by 0.41 eV, which makes the least direct gap 2.51 eV, as in HSE06. The band gap in HSE06 is 1.92 eV, and without phonons nothing is absorbed between the two.", "The transition across r²SCAN+rVV10's least direct gap, at a point near k = (0.03, 0.89, −0.04), is forbidden or nearly so: its Kane energy 2|p|²/m is under 0.01 eV. The first transition at that point whose mean Kane energy is 1 eV or more lies 0.31 eV higher.", "The polarisations' onsets lie close together: their spread, from where one reaches 1 per μm to where all do, is 0.08 eV.", "Up to 10 eV, the mean ε₂, smoothed by 0.1 eV, has peaks of 11 at 3.1 eV and 8.8 at 5.2 eV.", "The mean index rises by 0.4339 from 656 to 486 nm, for an Abbe number of 4.1, which doesn't count, since the crystal absorbs at or near those wavelengths.", "Sunlight (AM1.5G) offers 16.6 mA/cm² above the band gap of 1.92 eV, of which a film 500 nm thick on a mirror, with no reflection at its front, absorbs 4.0 by direct transitions. With only the radiative loss of a perfect absorber with that gap, a film's efficiency would be 5.7%. With so indirect a gap a real film also absorbs with a phonon's help, as silicon does, and could be far more efficient."]}, "run_times": {"this_property": ["Our DFT code, HSE06 single point with band energies (12 atoms, 3×3×3 k-mesh, bands at 8 k-points): 5.6 min on 16 vCPUs (Intel Xeon).", "Our DFT code, r²SCAN+rVV10 single point with independent-particle optics (12 atoms, 36 k-points, 170 bands, k·p interpolation between the k-points): 1.8 min on 4 vCPUs (Intel Xeon).", "Our DFT code, r²SCAN+rVV10 single point with independent-particle optics (12 atoms, 36 k-points, 1 k-point for the optics, 41 empty bands): 99 s on 4 vCPUs (Intel Xeon).", "Together these used 1.7 vCPU-hours."]}}